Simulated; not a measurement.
{"formula": "Hg2CdS3", "space_group": "Cc", "property": "barrier to an ion's migration", "of": {"ion": "Cd", "charge": 2, "mechanism": "vacancy", "path": "the easiest that leads in all three directions"}, "method": {"name": "r²SCAN+rVV10 in a supercell, on paths from nudged elastic bands in the learned potential PET-MAD", "program": "The DFT code, with UPET 0.3.1 and ASE 3.30 for the paths", "known_error": "For doubly charged ions in crystals without moments we have compared only four barriers with measurements, which plain r²SCAN missed by 0.1 to 0.3 eV, three of them too low."}, "notes": ["The barrier is the least energy, above the lowest form of one isolated vacancy, at which the hops that were found join into one network in three directions. The energy to make the vacancy, its binding to other defects, and zero-point motion are left out.", "The supercell has 60 atoms and repeats every 11.8 Å, with the crystal's lattice held. The vacancy is made by removing Cd²⁺, against a uniform background charge, so no polaron goes with it.", "The potential's own figures and the size corrections come from structures that the learned potential PET-MAD relaxed and DFT didn't. The potential was trained on r²SCAN, and has no notion of charge.", "Each energy has its own size correction, for the strain between the defect and its periodic copies, which the potential finds in a cell of 300 atoms. By a sum over point charges, the charge's interaction with its copies makes the barrier too high by about 1.5 eV divided by the static permittivity, which wasn't calculated.", "The search follows a limited number of forms and hops, and can miss a lower path.", "Fixed settings of the search for hops, unless a run says otherwise: BFGS relaxes the defect's forms to 0.015 eV/Å or for 150 steps, whichever comes first. Each hop is first relaxed halfway along, in up to 5 of the roomiest ways past the atoms in between. Only hops that may bear on a barrier, and a few more, get a band, by one of those ways. Another way gets one only if its middle lies below that band's top, so a lower way can be missed. A band starts with 5 to 9 images between its ends, and has springs of 1 eV/Å² and the improved tangent. FIRE moves it to 0.3 eV/Å or for 25 steps, and then, with its top image climbing and looser limits for the others, to 0.04 eV/Å or for 80 steps. A band that passes a resting place is split there. A top image that hasn't settled is then moved on its own, by BFGS. A hop is given up if its ends relax to other places, if over 0.12 eV/Å is left on its top image, or if an atom jumps over 2.2 Å between images. In a larger cell BFGS relaxes each form and saddle to 0.01 eV/Å or for 110 steps, with a saddle kept from moving along its unstable mode, or along its band if none is found. It counts as lost there if its fastest atom's distance to one of its 4 nearest neighbours changes by over 0.3 Å. Any band still running 120 minutes into the search is stopped, and so is any relaxation at 180 minutes.", "Fixed settings of the denser bands in PET-MAD: up to 12 hops that still have no saddle, and may decide the easiest path or the barrier that was asked for, get such bands from two starts, and keep the lower. Those have 7 to 35 images between their ends, whatever number the run has set, and springs of 5 eV/Å². FIRE moves them whole for up to 250 steps, and only then do their top images climb, by BFGS. They are given up 220 minutes into the search, and in this potential the search's other two limits on time are 180 minutes longer than usual.", "Fixed settings of DFT's correction of a hop: it takes up to 10 quasi-Newton steps, which start from the potential's force constants and move no atom over 0.2 Å. They end once the next is predicted to change the energy by under 0.02 eV, or 0.06 after the last that is allowed, and that change is added. A saddle whose first forces reach 0.15 eV/Å (rms) is also tested by a step off it, if any step is left.", "The values leave out spin–orbit coupling."], "caution": "Some of these results are doubtful; see the notes after them.", "structure": {"cell": {"a": 7.2, "b": 12.468, "c": 7.207, "beta": 109.52}, "sites": [["Hg", "4a", 0.0004, 0.0831, -0.0008], ["Hg", "4a", 0, 0.2507, 0.5], ["Cd", "4a", 0.4993, 0.0834, 0.4988], ["S", "4a", 0.3727, 0.4163, 0.1234], ["S", "4a", 0.3766, 0.0818, 0.1264], ["S", "4a", 0.3762, 0.249, 0.624]], "relaxed_in": "r²SCAN+rVV10", "starting_structure": "a calculated one from the Alexandria database"}, "values": {"barrier_in_all_three_directions_by_its_own_sites_alone_eV": 1.53, "hops_calculated_in_DFT": [{"between": "two Cd sites", "length_Å": 5.88, "saddle_above_the_lowest_form_eV": 1.53}], "neighbours_of_the_moving_ion": {"at_the_limiting_saddle": "4 S at 2.53 to 2.59 Å and 4 Hg at 3.31 to 3.37 Å", "nearest_other_atom_there": "S at 4.30 Å", "nearest_S_there_had_they_not_moved": "2.45 to 2.68 Å", "nearest_S_when_it_is_on_its_lattice_site": "4 at 2.53 Å"}, "size_correction_in_the_barrier_eV": -0.04, "by_the_learned_potential_alone": {"barrier_in_all_three_directions_by_its_own_sites_alone_eV": 1.6, "energies_along_the_limiting_hop_without_size_correction_eV": [0.0, 0.18, 0.69, 1.31, 1.59, 1.64, 1.52, 1.2, 0.64, 0.17, 0.0], "limiting_hop_bows_by_Å": 0.1}}, "ground_state": {"method": "r²SCAN+rVV10", "program": "dft", "energy_above_hull_meV_per_atom": 32, "magnetic_order": "none"}, "notes_on_the_results": {"notes": ["Only hops between Cd's own sites were tried, and the limiting one is 5.88 Å long, while Hg has like sites 4.15 Å from them. A path by way of those is probably lower, so this needn't be Cd's real barrier. In three zinc-blende alloys, an ion's barrier by such long hops was 1.7 to 2.3 times that by short ones, at a composition where it had most of the sites.", "For the vacancy, DFT's energy is that of a structure which the potential relaxed and DFT didn't, since DFT's forces on it were already small. The path also needs 1 other kind of hop, with a lower saddle, which this calculation left to the potential. The search tries no hop longer than 6.3 Å, and the 1.53 eV hop is nearly that long, so it may have missed a lower path.", "On the potential's vacancy and saddle, r²SCAN+rVV10 found forces of 0.06 eV/Å (rms). Relaxing the saddle in r²SCAN+rVV10 moved atoms by up to 0.07 Å. That took 1 step for the saddle.", "Of 2 candidate hops, the potential has a finished band for each. With no correction for the cell's size, it has the limiting hop's top at 1.64 eV. The lowest hop that this calculation left to the potential is one of 4.16 Å in the bc plane, with its top at 0.76 eV.", "The easiest path, which crosses the crystal along c, takes 0.71 eV, by a calculation that rests partly on structures which only the potential relaxed.", "To the potential this lattice is squeezed, with a mean pressure of 1.1 GPa, which can shift its own values.", "In the supercell the potential has 0.76 eV for the saddle that limits its own easiest path, and on the same structures, with no atom moved, a second potential, PET-OMat, has 0.83 eV.", "The remaining notes are on the crystal's structure and ground state.", "In r²SCAN+rVV10, a gap as narrow as this crystal's is often half the real one, or less."]}, "run_times": {"this_property": ["The learned potential PET-MAD, relaxations and nudged elastic bands for a vacancy's hops, then single points of the smaller cell in PET-OMat (59 atoms, at least 2 paths, minima and saddles relaxed again with 299 atoms): 3.0 min on 16 vCPUs (AMD EPYC).", "The learned potential PET-MAD, finite-difference Hessian to precondition DFT's steps, 2 runs (59 atoms): 31 to 32 s each on 4 vCPUs (Intel Xeon).", "r²SCAN+rVV10 single point, 3 runs (59 atoms, 4 k-points, charged cell): 18 to 19 s each on 16 vCPUs (AMD EPYC), summing to 55 s.", "Together these used 66 vCPU-minutes."]}}